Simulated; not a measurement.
{"formula": "K2AgNbO4", "space_group": "I-4", "property": "relaxed structure and formation energy", "method": {"name": "r²SCAN", "program": "dft", "known_error": "On oxides and halides in our tests, it missed measured formation enthalpies by 0.07 eV per atom and volumes by 1% on average. Its competing phases and elements may have used any of our builds. Put on one zero, their energies agreed within 0.13 meV per atom in nine of ten, but about one magnetic run in fifty ended in another state."}, "notes": ["A learned potential took the relaxation's first steps, and DFT finished it. No distortion of lower symmetry was looked for, except any that an order of spins or orbitals brings, so the crystal may be unstable against one.", "The hull is built from a list of measured and predicted phases of these elements, in the same method. Most of those were relaxed by a learned potential and then loosely by DFT, which in a few left the potential's cell as it was.", "In our tests the cohesive energies of 22 transition metals missed by 0.4 eV per atom on average, and a compound carries its elements' errors in proportion.", "A label such as K1 counts that element's sites, in the structure's order.", "The formation energy is relative to bcc K, fcc Ag, bcc Nb and O₂ molecules.", "Our list of phases has no other structure of this formula, so none was compared.", "r²SCAN puts Cu's and Ag's filled d levels too high, so such a compound's gap is typically 0.8 to 1.5 eV too narrow, and can close."], "values": {"formation_energy_eV_per_atom": -2.016, "energy_above_hull_meV_per_atom": 76, "cohesive_energy_eV_per_atom": 4.81, "band_gap_eV": 2.46, "gap_is_direct": false, "least_direct_gap_eV": 3.4, "density_g_per_cm3": 3.97, "volume_Å3_per_atom": 17.94, "magnetic_order": "none", "dimensions_of_bonding": 3, "is_polar": false, "nearest_neighbours_Å": {"Nb–O": 1.86, "Ag–O": 2.32, "K–O": 2.59}, "neighbours": {"K1": "4 O at 2.59 Å [KO₄, with angles of 95 and 146°]", "K2": "8 O (4 at 2.98 and 4 at 3.12 Å) [KO₈ triangular dodecahedron]", "Ag": "4 O at 2.32 Å [AgO₄, with angles of 96 and 142°]", "Nb": "4 O at 1.86 Å [NbO₄ tetrahedron]", "O": "1 Nb at 1.86 Å, 1 Ag at 2.32 Å and 3 K (1 at 2.59, 1 at 2.98 and 1 at 3.12 Å)"}, "shortest_distances_of_other_pairs_Å": {"K–Ag": 3.63, "K–Nb": 3.63, "K–K": 3.63, "Ag–Nb": 3.63}, "lowest_mixture_of_other_formulas": [{"formula": "K3NbO4", "space_group": "P-1", "share_of_atoms": 0.5, "formation_energy_eV_per_atom": -2.393, "structure_is_by_analogy": true}, {"formula": "KNbO3", "space_group": "R3m", "share_of_atoms": 0.312, "formation_energy_eV_per_atom": -2.777, "structure_is_from": "the Materials Project"}, {"formula": "Ag2O", "space_group": "Pn-3m", "share_of_atoms": 0.188, "formation_energy_eV_per_atom": -0.148, "structure_is_from": "the Materials Project"}], "energy_above_that_mixture_meV_per_atom": 76}, "structure": {"cell": {"a": 6.291, "c": 7.254}, "sites": [["K", "2a", 0, 0, 0], ["K", "2c", 0, 0.5, 0.25], ["Ag", "2b", 0, 0, 0.5], ["Nb", "2d", 0, 0.5, 0.75], ["O", "8g", 0.1541, 0.3129, 0.6036]], "relaxed_in": "r²SCAN", "before_relaxation": {"source": "a calculated one from the Alexandria database", "space_group": "I-4", "cell": {"a": 6.359, "c": 7.513}, "sites": [["K", "2a", 0, 0, 0], ["K", "2c", 0, 0.5, 0.25], ["Ag", "2b", 0, 0, 0.5], ["Nb", "2d", 0, 0.5, 0.75], ["O", "8g", 0.1548, 0.3119, 0.6064]]}}, "notes_on_the_results": {"notes": ["Through its 4 O, Ag shares corners with 4 Nb. Through its 4 O, Nb shares corners with 4 Ag. That count leaves out K.", "No moments survive from a start with parallel spins.", "The band gap is indirect, from the zone-boundary point k = (0, 0, 1) to Γ. The least direct gap lies at Γ. Here k is in the reciprocal axes of the conventional cell."]}, "run_times": {"relaxation_and_ground_state": ["The learned potential PET-MAD, first guess at the structure, which DFT may not use (8 atoms): 19 s on 4 vCPUs (AMD EPYC).", "r²SCAN single point, 2 runs (8 atoms): 9 s (4×4×4 k-mesh, spin-polarised) and 17 s (288 k-points) on 4 vCPUs (Intel Xeon).", "r²SCAN relaxation (8 atoms, 4×4×4 k-mesh, 4 steps): 8 s on 4 vCPUs (Intel Xeon).", "r²SCAN single point with band energies, 2 runs (8 atoms, 4×4×4 k-mesh): 9 s (bands at 16 k-points) and 14 s (bands at 75 k-points) on 4 vCPUs (Intel Xeon).", "Together these used 5.1 vCPU-minutes."]}}